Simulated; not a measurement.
{"formula": "Fe2Te3Se", "space_group": "Pm", "property": "relaxed structure and formation energy", "method": {"name": "r²SCAN", "program": "dft", "known_error": "On magnetic metals in our tests, it missed measured formation enthalpies by 0.08 eV per atom and volumes by 2% on average. Its competing phases and elements may have used one too. Put on one zero, their energies agreed within 0.13 meV per atom in nine of ten, but about one magnetic run in fifty ended in another state."}, "notes": ["A learned potential took the relaxation's first steps, and DFT finished it. No distortion of lower symmetry was looked for, except any that an order of spins or orbitals brings, so the crystal may be unstable against one.", "The values with spin–orbit coupling rest on a further run, with no atom moved and the spins started along c. All the others leave it out.", "The hull is built from a list of measured and predicted phases of these elements, in the same method. Most of those were relaxed by a learned potential and then loosely by DFT, which in a few left the potential's cell as it was.", "In our tests the cohesive energies of 22 transition metals missed by 0.4 eV per atom on average, and a compound carries its elements' errors in proportion.", "The states at the Fermi level are averaged over about 0.1 eV.", "A label such as Fe1 counts that element's sites, in the structure's order.", "Our list of phases has no other structure of this formula, so none was compared.", "Without a U, r²SCAN can turn an insulating sulfide or selenide with moments into a metal, as r²SCAN did GaV₄S₈ in our tests, though most such metals had no gap in HSE06 either.", "r²SCAN can give a metal moments that are too large, or that the real one lacks, and can choose the wrong order."], "values": {"formation_energy_eV_per_atom": -0.097, "energy_above_hull_meV_per_atom": 85, "cohesive_energy_eV_per_atom": 3.21, "band_gap_eV": 0.0, "states_at_fermi_level_per_eV_per_atom": 0.3, "unenhanced_sommerfeld_coefficient_mJ_per_K2_per_mol_of_atoms": 0.72, "density_g_per_cm3": 6.67, "volume_Å3_per_atom": 23.8, "magnetic_order": "ferrimagnetic", "kind_of_order_is_decided_in_this_method": true, "net_moment_μB_per_formula_unit": 0.01, "formation_energy_with_spin_orbit_eV_per_atom": -0.093, "band_gap_with_spin_orbit_eV": 0.0, "states_at_fermi_level_with_spin_orbit_per_eV_per_atom": 0.31, "dimensions_of_bonding": 3, "is_polar": true, "nearest_neighbours_Å": {"Fe–Se": 2.6, "Fe–Te": 2.64}, "neighbours": {"Fe1": "4 Te (1 at 2.64, 1 at 2.67 and 2 at 2.79 Å) and 2 Se at 2.65 Å [FeTe₄Se₂ octahedron, angles 86 to 97°]", "Fe2": "1 Se at 2.60 Å and 5 Te (1 at 2.72 and 4 at 2.73 Å) [FeSeTe₅ octahedron, angles 86 to 94°]", "Te1": "3 Fe (1 at 2.67 and 2 at 2.73 Å) and 1 Te at 2.80 Å", "Te2": "3 Fe (1 at 2.64 and 2 at 2.73 Å) and 1 Te at 2.80 Å", "Te3": "3 Fe (1 at 2.72 and 2 at 2.79 Å) and 1 Se at 2.72 Å", "Se": "3 Fe (1 at 2.60 and 2 at 2.65 Å) and 1 Te at 2.72 Å"}, "shortest_distances_of_other_pairs_Å": {"Fe–Fe": 3.97}, "lowest_mixture_of_other_formulas": [{"formula": "FeTe", "space_group": "Cmme", "share_of_atoms": 0.4, "formation_energy_eV_per_atom": -0.134, "structure_is_from": "the Materials Project"}, {"formula": "Fe4Se5", "space_group": "P4/n", "share_of_atoms": 0.3, "formation_energy_eV_per_atom": -0.429, "structure_is_from": "our own calculations"}, {"formula": "Te", "share_of_atoms": 0.3}], "energy_above_that_mixture_meV_per_atom": 85}, "structure": {"cell": {"a": 5.508, "b": 3.966, "c": 6.537, "beta": 90.92}, "sites": [["Fe", "1a", 0, 0, 0], ["Fe", "1b", 0.4805, 0.5, 0.4849], ["Te", "1a", 0.1861, 0, 0.6253], ["Te", "1a", 0.7837, 0, 0.3579], ["Te", "1b", 0.6787, 0.5, 0.8683], ["Se", "1b", 0.2894, 0.5, 0.1192]], "relaxed_in": "r²SCAN", "before_relaxation": {"source": "a calculated one from the Open Quantum Materials Database", "space_group": "Pm", "cell": {"a": 5.146, "b": 3.815, "c": 6.136, "beta": 91.18}, "sites": [["Fe", "1a", 0, 0, 0], ["Fe", "1b", 0.4862, 0.5, 0.4891], ["Te", "1a", 0.2163, 0, 0.6332], ["Te", "1a", 0.7627, 0, 0.3541], ["Te", "1b", 0.7157, 0.5, 0.8613], ["Se", "1b", 0.2672, 0.5, 0.1342]]}}, "notes_on_the_results": {"notes": ["The formation energy is relative to ferromagnetic bcc Fe, trigonal Te and trigonal Se.", "Its opposed Fe moments are equal, as in an antiferromagnet, and it counts as ferrimagnetic only because no symmetry relates their sites."]}, "run_times": {"relaxation_and_ground_state": ["The learned potential PET-OMat, first guess at the structure, which DFT may not use (6 atoms): 17 s on 4 vCPUs (AMD EPYC).", "r²SCAN single point, 14 runs (6 atoms): from 13 s (96 k-points, light settings) to 54 s (288 k-points, spin-polarised, light settings) on 4 vCPUs (AMD EPYC), summing to 7.6 min.", "r²SCAN single point, 8 runs (spin-polarised): from 12 s to 33 s (both of those: 12 atoms, 120 k-points, light settings) on 16 vCPUs (AMD EPYC), summing to 3.0 min.", "r²SCAN relaxation (6 atoms, 168 k-points, 7 steps): 36 s on 4 vCPUs (AMD EPYC).", "r²SCAN relaxation, 2 runs (6 atoms, 280 k-points, spin-polarised): 39 s (8 steps) and 44 s (7 steps) on 16 vCPUs (AMD EPYC).", "r²SCAN single point with band energies (6 atoms, 588 k-points, bands at 435 k-points, spin-polarised): 73 s on 16 vCPUs (AMD EPYC).", "r²SCAN single point with density of states (6 atoms, 144 k-points, 1,152-point k-mesh for the density of states, spin-polarised): 24 s on 16 vCPUs (AMD EPYC).", "r²SCAN+SOC single point with density of states (6 atoms, 144 k-points, 1,152-point k-mesh for the density of states): 4.7 min on 16 vCPUs (AMD EPYC).", "Together these used 3.4 vCPU-hours."]}}